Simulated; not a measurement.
{"formula": "WIr2Pt", "space_group": "Ama2", "property": "optical response and colour of a metal", "method": {"name": "r²SCAN", "program": "dft", "known_error": "In our tests on 21 metals, its reflectance near 633 nm missed the measured one by 4 percentage points in the median, but by 19 to 28 in copper, TiN and AuAl₂, and in an earlier test by 38 in VN."}, "notes": ["The spectrum is that of independent particles, without local fields or spin–orbit coupling. The free electrons' damping isn't calculated, but taken as 0.1 eV. The transitions between bands are smeared by 0.1 eV, and their lifetimes, which would smooth peaks and dips, are left out.", "A reflectance is a flat surface's at normal incidence, and the colour is that of its mirror reflection in daylight. They and ε are means over polarisations. The film is free-standing and has that mean ε, and the sunlight is AM1.5G. The sphere is far smaller than the wavelength, and a value for a range is a mean over photon energy. The dip is the lowest clear local minimum from 390 to 750 nm, and its place is only rough.", "The lowest plasmon is taken as the first energy at which ε₁ rises through zero with an ε₂ under 2, or under 5 if that zero is sharp."], "values": {"unscreened_plasma_energy_of_free_electrons_eV": 3.34, "least_unscreened_plasma_energy_over_polarisations_eV": 2.87, "polarisation_of_plasmon_and_onset": "along c", "lowest_plasmon_eV": null, "interband_onset_eV": null, "reflectance_percent": {"450 nm": 60, "550 nm": 58, "633 nm": 57, "650 nm": 57}, "permittivity_at_633_nm": {"ε1": 15, "ε2": 32}, "dip_in_reflectance": {"wavelength_nm": 670, "reflectance_percent": 56}, "interband_ε2": {"0.5 eV": 93, "0.75 eV": 61, "1 eV": 42, "1.25 eV": 36, "1.5 eV": 32, "2 eV": 32, "3 eV": 34, "5 eV": 12}, "colour_CIELAB": {"L*": 81, "a*": -1, "b*": -2, "C*": 2}, "sunlight_absorbed_by_an_opaque_piece_percent": 39, "daylight_through_a_10_nm_film_percent": 12, "width_of_hyperbolic_range_eV": 0.0, "absorption_of_a_small_sphere_in_water_um2_per_um3": {"400 to 700 nm": 6.6, "700 to 1350 nm": 3.5}, "mean_interband_ε2_from_800_to_2500_nm": 50}, "structure": {"cell": {"a": 4.446, "b": 9.593, "c": 5.518}, "sites": [["W", "4b", 0.25, 0.1689, 0], ["Ir", "4b", 0.25, 0.1682, 0.4943], ["Ir", "4b", 0.25, 0.4202, 0.7504], ["Pt", "4b", 0.25, 0.4148, 0.254]], "relaxed_in": "r²SCAN", "starting_structure": "a calculated one from the Open Quantum Materials Database"}, "ground_state": {"method": "r²SCAN", "program": "dft", "energy_above_hull_meV_per_atom": 80, "magnetic_order": "none"}, "notes_on_the_results": {"notes": ["The free electrons' plasma energy is 3.34 eV (2.9 along a, 3.5 along b and 3.6 along c). The plasmon is given for light polarised along c, where the crystal conducts best. That polarisation's ε₁ first rises through zero at 0.95 eV, but with an ε₂ of 45 that is too damped to count as a plasmon. That polarisation has no plasmon up to 24 eV.", "For light polarised along c, the ε₂ of the transitions between bands is already over 1 at 0.3 eV, the lowest energy that is looked at, so no onset is given.", "At 633 nm, depending on the polarisation, it reflects 59% along a, 56% along b and 55% along c, a contrast of 4 points.", "The absorption of a small sphere of it in water has no strong, clear peak between 0.5 and 5 eV, but rises to 36 μm² per μm³ by 5 eV. The sphere's plasmon needs ε₁ near −3.5 and a small ε₂.", "From 2.74 eV to 3.37 eV, ε₁ is negative for one polarisation and positive for another, and that is the widest of several such stretches. But to count as hyperbolic it has to be larger in size than ε₂ in both, and no such range is 0.05 eV wide. Within that stretch it comes nearest at 3.09 eV, where ε is −7.0 + 34i along a, 7.2 + 34i along b and 5.2 + 34i along c."]}, "run_times": {"this_property": ["r²SCAN single point with independent-particle optics (8 atoms, 504 k-points, 252-point k-mesh for the optics, 145 bands, k·p interpolation between the k-points): 2.5 min on 4 vCPUs (AMD EPYC)."]}}